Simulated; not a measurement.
{"formula": "Sc8P3Te3Se", "space_group": "R-3m", "property": "orbital make-up of the electronic states", "method": {"name": "r²SCAN, with Löwdin's projections of the states", "program": "our DFT code", "known_error": "In our tests on 61 crystals, our DFT code and VASP agreed within 0.05 eV on a centre and 1 point on a share nine times in ten, but another choice of orbitals often changes a share by 10 to 60% of itself, and typically moves a centre by 0.1 eV, or by 0.3 for an early metal's d and 0.7 for a metal's p."}, "notes": ["Our DFT code projects the states on free atoms' orbitals, made orthogonal by Löwdin's method, and our own script averages over energy, so counts and shares are approximate.", "A shell's centre is the mean energy of the middle 80% of its filled states, over all its element's atoms, and its marks are the means around their 10% and 90% points. Its count includes its share of the bonds, so a formally empty shell has one too.", "Energies are from the Fermi level, and states are counted down to −17 eV. A shell may have gaps between its marks, so its centre is a mean and needn't be a level. Weight in a distant band can pull a mark far out, and the centre too.", "Densities of states are of both spins, and are converged to about 5%, except beside narrow peaks and in dips. Those at the Fermi level are averaged over about 0.1 eV, so beside a steep edge they take in its tail.", "The rest of the states lies in shells that aren't named, such as most elements' outer s, or in no orbital, as between the atoms. Most metals' empty p shells aren't projected on, so their neighbours' counts and shares take in part of that weight.", "The d shell of Sc is wide enough to take in part of the neighbours' states, so its weight in the filled states and at the Fermi level can be too high.", "These states are calculated without spin–orbit coupling, which would split Se 4p and Te 5p."], "structure": {"cell": {"a": 7.731, "c": 19.702}, "sites": [["Sc", "6c", 0, 0, 0.2341], ["Sc", "18h", 0.1582, 0.8418, 0.0945], ["P", "9d", 0.5, 0, 0.5], ["Te", "9e", 0.5, 0, 0], ["Se", "3b", 0, 0, 0.5]], "relaxed_in": "r²SCAN", "starting_structure": "a calculated one from the Alexandria database"}, "values": {"filled_shells": {"Sc 3d": {"electrons_per_atom": 1.9, "centre_eV": -2.65, "lower_mark_eV": -7.4, "upper_mark_eV": -0.2}, "P 3p": {"electrons_per_atom": 4.1, "centre_eV": -3.63, "lower_mark_eV": -5.2, "upper_mark_eV": -2.7}, "Te 5s": {"electrons_per_atom": 1.7, "centre_eV": -12.4, "lower_mark_eV": -12.9, "upper_mark_eV": -11.2}, "Te 5p": {"electrons_per_atom": 4.7, "centre_eV": -3.99, "lower_mark_eV": -5.6, "upper_mark_eV": -2.4}, "Se 4p": {"electrons_per_atom": 4.7, "centre_eV": -4.95, "lower_mark_eV": -5.9, "upper_mark_eV": -3.5}}, "states_at_the_fermi_level_per_eV_per_atom": 0.46, "mean_states_per_eV_per_atom_in_ranges_from_the_fermi_level": {"−1.5 to 0 eV": 0.31, "−0.3 to 0 eV": 0.49, "0 to 0.3 eV": 0.49, "0 to 1.5 eV": 0.81}, "shares_at_the_fermi_level_percent": {"Sc 3d": 86, "Te 5p": 3, "P 3p": 2, "the rest": 8}, "states_at_the_fermi_level_per_eV_per_atom_of_its_element": {"Sc 3d": 0.74, "P 3p": 0.048, "Te 5s": 0.004, "Te 5p": 0.078, "Se 4p": 0.034}}, "ground_state": {"method": "r²SCAN", "program": "our DFT code", "energy_above_hull_meV_per_atom": 78, "magnetic_order": "none"}, "notes_on_the_results": {"notes": ["Within 1.5 eV of the Fermi level the density of states, per eV and atom and averaged over about 0.1 eV, is highest (1.44) at the upper end of that range. Within 1.5 eV of the Fermi level it is lowest (0.005) at −1.35 eV."]}, "run_times": {"this_property": ["Our DFT code, r²SCAN single point with density of states (15 atoms, 6×6×6 k-mesh, 11×11×11 k-mesh for the density of states): 35 s on 16 vCPUs (AMD EPYC)."]}}